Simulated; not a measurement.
{"formula": "Mg3Ag3Sn", "space_group": "P6_3/m", "property": "electric field gradients and quadrupole couplings", "method": {"name": "r²SCAN", "program": "dft", "known_error": "In our tests on 74 crystals, 83 quadrupole couplings of various elements lay typically 10% from the measured ones, and within 25% four times in five, though small ones can be far off."}, "notes": ["The gradients are for atoms at rest. Vzz is the tensor's principal value of largest size. A coupling is the size of eQVzz/h, for the isotope's tabulated quadrupole moment Q (Stone, IAEA, INDC(NDS)-0833, 2021).", "Spin–orbit coupling is left out, which can move the gradients at and beside Sn. In our tests it moved some heavy elements' by next to nothing, and Bi's in Bi₂Se₃ by over half."], "caution": "Some of these results are doubtful; see the notes after them.", "values": {"sites": {"Mg": {"Vzz_1e21_V_per_m2": -0.62, "asymmetry": 0.85, "Vzz_axis": "at right angles to c", "isotope": "25Mg", "quadrupole_coupling_size_MHz": 2.97, "highest_NQR_line_MHz": 0.804}, "Ag": {"Vzz_1e21_V_per_m2": -2.35, "asymmetry": 0.62}, "Sn": {"Vzz_1e21_V_per_m2": -6.9, "asymmetry": 0.0}}}, "structure": {"cell": {"a": 8.115, "c": 4.786}, "sites": [["Mg", "6h", 0.4434, 0.0914, 0.25], ["Ag", "6h", 0.0446, 0.816, 0.25], ["Sn", "2c", "1/3", "2/3", 0.25]], "relaxed_in": "r²SCAN", "starting_structure": "a calculated one from the Alexandria database"}, "ground_state": {"method": "r²SCAN", "program": "dft", "energy_above_hull_meV_per_atom": 60, "magnetic_order": "none"}, "notes_on_the_results": {"notes": ["At Ag and Sn, a coarser mesh of k-points may change the gradient by up to a quarter, or by 0.04 × 10²¹ V/m² where it is small.", "Where the asymmetry is near 1, Vzz's sign and axis say little."]}, "run_times": {"this_property": ["r²SCAN single point with electric field gradients, 2 runs (14 atoms): 6 s (396 k-points) and 14 s (832 k-points) on 16 vCPUs."]}}